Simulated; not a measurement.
{"formula": "Bi2Ti4O11", "space_group": "C2/c", "property": "spin–orbit splittings at the band edges", "method": {"name": "r²SCAN with spin–orbit coupling", "program": "dft", "known_error": "In our tests on 11 semiconductors with no atom heavier than tellurium, r²SCAN's split-off energies were typically 5% under the measured ones (in Carrier and Wei, arXiv:cond-mat/0403409), while its gaps are usually too narrow, and its spin splittings have had only one test against measurement (Sakano et al., arXiv:1205.3005)."}, "notes": ["The bands, and so the gap, were made self-consistent with spin–orbit coupling, with no atom moved.", "The crystal has an inversion, which with time reversal keeps every level twofold, so no band's spins are split.", "Coordinates of k are in the reciprocal axes of the conventional cell."], "values": {"r²SCAN_gap_without_the_coupling_eV": 2.56, "r²SCAN_gap_with_the_coupling_eV": 2.55, "valence_top_at": "zone-boundary point k = (0.5, 0.5, −0.5)", "conduction_bottom_at": "Γ", "valence_spin_splitting_meV": 0, "valence_spin_splitting_coefficient_α_eV_Å": 0, "conduction_spin_splitting_meV": 0, "conduction_spin_splitting_coefficient_α_eV_Å": 0}, "measured": ["Measured: optical gap 3.24 eV (monoclinic, powder, UV-Vis diffuse reflectance)."], "structure": {"cell": {"a": 14.673, "b": 3.805, "c": 15, "beta": 93.01}, "sites": [["Bi", "8f", 0.1788, 0.1717, 0.3197], ["Ti", "8f", 0.0522, 0.2508, 0.6403], ["Ti", "8f", 0.1464, 0.26, 0.0171], ["O", "4e", 0, 0.7718, 0.25], ["O", "8f", 0.054, 0.2496, 0.9254], ["O", "8f", 0.0786, 0.2519, 0.1285], ["O", "8f", 0.1376, 0.2469, 0.5345], ["O", "8f", 0.1839, 0.259, 0.7228], ["O", "8f", 0.2308, 0.2335, 0.9171]], "relaxed_in": "r²SCAN", "starting_structure": "a measured one from the Crystallography Open Database"}, "ground_state": {"method": "r²SCAN", "program": "dft", "energy_above_hull_meV_per_atom": 0, "magnetic_order": "none"}, "notes_on_the_results": {"notes": ["Without the coupling, neither edge is a threefold level that lies clear of the other bands, so no split-off energy is given.", "The remaining notes are on the crystal's structure and ground state.", "Without spin–orbit coupling, a wide gap in r²SCAN of an oxide of Bi is typically within about 10% of the measured edge of absorption."]}, "run_times": {"this_property": ["r²SCAN+SOC single point with band energies (34 atoms, 24 k-points, with a search for the band edges over many further k-points): 28 s on 16 vCPUs (AMD EPYC)."]}}